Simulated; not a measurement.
{"formula": "YSc2Pt3", "space_group": "P4/mmm", "property": "Bader charges", "method": {"name": "r²SCAN, with Bader's analysis of the density", "program": "our DFT code", "known_error": "In our tests on over 100 crystals, our DFT code's and VASP's mean charges of an element differed by 0.01 e in the median, and by about 0.3 e at most, in perchlorates, where our DFT code's match a calculation with all the electrons."}, "notes": ["Sites are numbered by element in the order of the structure's list, and are given only where an element's atoms differ by 0.05 e or more.", "A Bader charge is not an oxidation state: in a salt it's usually smaller, and in an alloy it also counts how the atoms share the space.", "Our own script averages the atoms' charges, and gives any maximum of the density on a bond between two like atoms of a non-metal or metalloid to those atoms.", "Electrons between the atoms, as in an electride, count as an atom's unless the density has a maximum there.", "The values leave out spin–orbit coupling."], "structure": {"cell": {"a": 3.335, "c": 10.146}, "sites": [["Y", "1a", 0, 0, 0], ["Sc", "2g", 0, 0, 0.3403], ["Pt", "1d", 0.5, 0.5, 0.5], ["Pt", "2h", 0.5, 0.5, 0.1902]], "relaxed_in": "r²SCAN", "starting_structure": "a calculated one from the Alexandria database"}, "values": {"mean_charges_e": {"Y": 1.73, "Sc": 1.68, "Pt": -1.7}, "charges_of_unlike_sites_e": {"Pt1": -1.65, "Pt2": -1.73}, "mean_basin_volumes_Å3": {"Y": 14.5, "Sc": 10.1, "Pt": 26.1}}, "ground_state": {"method": "r²SCAN", "program": "our DFT code", "energy_above_hull_meV_per_atom": 44, "magnetic_order": "none"}, "run_times": {"this_property": ["Our DFT code, r²SCAN single point with Bader charges (6 atoms, 768 k-points): 13 s on 4 vCPUs (AMD EPYC)."]}}